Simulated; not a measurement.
{"step": "Si• + NH₃ → Si–NH₂ + H", "site": "a dangling bond on Si, backed by two O and one Si", "place": "1.4 Å into the amorphous SiO₂ from interface 1, Si(110) under SiO₂", "stack": "SiO₂ on Si(110)", "series": ["a molecule that passivates one dangling bond and frees an H atom (at H123, a dangling bond on Si, backed by two O and one Si) in a stack of SiO₂ on Si(110), by the molecule", "the step X• + NH₃ → X–NH₂ + H (X is the site's own atom), at the dangling bonds in a stack of SiO₂ on Si(110)", "X• + NH₃ → X–NH₂ + H (X is the site's own atom), at the dangling bond that H123 leaves in a stack of SiO₂ on Si(110), and in stacks of the same bonding, by the channel's share of Ge"], "model": "The clean cell has 231 atoms and is 10.9 × 11.5 Å in the plane. It repeats 19 Å of Si and 12 Å of amorphous SiO₂, with no vacuum. In the plane the Si has r²SCAN's lattice constant (a = 5.444 Å). The film is one small, fully bonded network of about 2.3 g/cm³, which stands in for the glass. The channel's atoms with one, two and three bonds to O number 10, 1 and 0 at interface 1, and 10, 0 and 0 at interface 2. The cell is one of 48 networks that were annealed by switching bonds under a model of springs, with six H atoms on chosen sorts of site. The learned potential PET-MAD relaxed the lowest, and r²SCAN chose among eight for a low energy, a clean gap, a small field in the channel and a usual density. The cell was aged until 47 anneals and pushes with PET-MAD proposed nothing that r²SCAN put 0.01 eV lower. r²SCAN then relaxed its atoms and its period. A real interface has many local structures, and this is only one.", "method": "Plane-wave PAW DFT in our DFT code, with waves that fade out about a cutoff of 510 eV and end at 561, the one k-point (¼, ¼, ¼) and 0.01 eV of Gaussian smearing. A model of springs sketched routes for this step, with its possible partners and the sides from which they meet. PET-MAD and another learned potential followed those, and proposed 8 routes. The meta-GGA r²SCAN took a single point at each one's top, and relaxed the ends of the lowest 5, with all atoms free in a fixed lattice. It ran a climbing-image nudged elastic band of five inner images on 2 of them, and the one with about the lowest top is given, with a preference for the named bonds and for low ends. That path's top came before one of its bonds broke, so it was run again for the part in which that breaks, which is the part given. The screened hybrid HSE06 then relaxed that route's ends and band again. The values in the double range-separated hybrid HISS and the long-range corrected hybrid LC-ωPBE are single points on HSE06's structures. The values in r²SCAN+rVV10 and the GGA RPBE are single points on r²SCAN's structures. The periodic images of each stage's fitted dipole are removed by this study's own model of layered dielectrics. Every functional's start, top and end were solved with a search for lower electronic states. This is one step at one site of one model, and another mechanism can be lower. The energies have no vibrations, tunnelling or temperature.", "known_errors": "Against 10 measured activation energies of H₂'s reaction with dangling bonds and of the H's loss, with zero-point terms, HSE06 was 0.35 eV off on average (16% of their size). That missed our marks, but beat predicting no change between like cases. The others' mean misses were: HISS 0.36 eV (17%), r²SCAN 0.39 eV (18%). At the Si and Ge of a channel, its barriers counted from H₂ in the gas were on average 0.33 eV too low (21%), and its energies to free an H atom 0.48 eV too high (18%). Some of the measured barriers count from H₂ dissolved in the oxide, which could move that first error by 0.1 eV (6%) either way. Those are all in Si, SiGe, SiC or SiO₂, and no other material's, passivant's or step's energy was checked. In 162 cases drawn at random, a wider search from another seed found a top over 0.1 eV lower in r²SCAN for 11, by up to 1.05 eV (65% of its barrier). In 124 cases, VASP's r²SCAN barrier on the same structures differed by 0.01 eV on average (0.9%). A site alone was relaxed once from the clean stack's structure, with no search for lower forms. ", "notes": ["In HSE06 and r²SCAN the step between the relaxed ends differs from its name, as Si122–N232 is bonded at both ends.", "In HSE06 and r²SCAN the H that is given off ends bonded to Si117, and not as a free atom.", "This is only the part of a route in which N232–H235 breaks, and its start is a well on that route. ", "In HSE06, HISS, LC-ωPBE, r²SCAN, r²SCAN+rVV10 and RPBE the start has an electron in the stack's own bands, or on atoms further from the site. Its energy then may depend on this thin cell, so no barrier or reaction energy uses it."], "conventions": "The reaction energy is the end's less the start's. Each is this route's own local minimum, with the reactants or the products side by side, and their lowest form can lie well under it. Atoms keep their numbers in the clean stack, but for added ones and the site's own H, which follow those, and z runs across the layers. Each near atom is given in one periodic image, so a bond may cross the cell's edge. An IAO charge is an atom's charge in our DFT code's intrinsic atomic orbitals.", "bonds_in_HSE06": {"broken": ["N232–H235"], "formed": ["Si117–H235"]}, "paths": {"HSE06": {"distance_along_it_angstrom": [0.0, 0.42, 1.11, 2.17, 3.28, 4.41, 5.15], "uncorrected_energy_eV": [0.0, 0.01, 0.04, 0.21, 1.66, 1.25, 1.15], "lengths_angstrom": {"Si117–H235": [3.33, 3.11, 2.87, 2.62, 1.71, 1.56, 1.63], "Si122–N232": [1.84, 1.84, 1.84, 1.85, 1.73, 1.69, 1.7], "N232–H235": [1.02, 1.02, 1.03, 1.02, 1.55, 2.55, 2.8]}}, "r²SCAN": {"distance_along_it_angstrom": [0.0, 0.52, 1.45, 2.56, 3.4, 4.4, 5.38], "uncorrected_energy_eV": [0.0, 0.02, 0.05, 0.41, 1.57, 1.16, 1.0], "lengths_angstrom": {"Si117–H235": [3.29, 3.06, 2.84, 2.53, 1.72, 1.54, 1.61], "Si122–N232": [1.84, 1.84, 1.84, 1.86, 1.74, 1.69, 1.7], "N232–H235": [1.02, 1.03, 1.03, 1.02, 1.53, 2.54, 2.81]}}}, "hydrogen's_vibrations_in_r²SCAN": {"moving_atoms_with_all_others_held": ["H235"], "harmonic_modes_per_cm": {"start": [1121, 1152, 3319], "top": ["601i", 823, 1119], "end": [545, 807, 1423]}, "zero_point_energy_to_add_eV": {"barrier": {"H": -0.226, "D": -0.16}, "reverse_barrier": {"H": -0.052, "D": -0.036}, "reaction_energy": {"H": -0.175, "D": -0.124}}}, "electrons_in_HSE06": {"gap of Si, eV": 1.13, "start": {"iao_charges": {"N232": -0.73, "H233": 0.34, "H234": 0.35, "H235": 0.35, "Si122": 1.38}, "hirshfeld_spins": {"Si78": 0.02, "Si79": 0.02, "Si81": 0.02, "Si90": 0.02}}, "top": {"iao_charges": {"N232": -0.85, "H233": 0.32, "H234": 0.32, "H235": 0.07, "Si122": 1.4}, "hirshfeld_spins": {"Si113": 0.23, "Si117": 0.18, "H235": 0.12, "N232": 0.12}, "localised orbitals over the valence edge of Si": [{"eV": 0.45, "spin": "up", "filling": 1.0, "largest_shares": {"Si113": 0.23, "H235": 0.15, "Si117": 0.11, "N232": 0.07}}]}, "end": {"iao_charges": {"N232": -0.94, "H233": 0.3, "H234": 0.31, "H235": -0.1, "Si122": 1.46}, "hirshfeld_spins": {"Si113": 0.21, "Si117": 0.15, "H235": 0.15, "Si105": 0.08}, "localised orbitals over the valence edge of Si": [{"eV": 0.19, "spin": "up", "filling": 1.0, "largest_shares": {"Si113": 0.18, "H235": 0.17, "Si117": 0.1, "Si119": 0.08}}, {"eV": 1.3, "spin": "down", "filling": 0.0, "largest_shares": {"Si113": 0.15, "H235": 0.15, "Si117": 0.09, "Si105": 0.07}}]}}, "ends_in_HSE06": {"start": [{"atom": "N232", "bonds_angstrom": {"H234": 1.019, "H235": 1.02, "H233": 1.032, "Si122": 1.839}, "bond_angles_degrees": [107.4, 108.6, 109.0, 109.4, 110.5, 111.8]}, {"atom": "H233", "bonds_angstrom": {"N232": 1.032}}, {"atom": "H234", "bonds_angstrom": {"N232": 1.019}}, {"atom": "H235", "bonds_angstrom": {"N232": 1.02}}, {"atom": "Si122", "bonds_angstrom": {"O228": 1.602, "O189": 1.61, "N232": 1.839, "Si113": 2.298}, "bond_angles_degrees": [97.8, 99.6, 100.6, 114.5, 117.4, 120.3]}], "end": [{"atom": "N232", "bonds_angstrom": {"H233": 1.009, "H234": 1.011, "Si122": 1.698}, "bond_angles_degrees": [109.4, 112.7, 113.8]}, {"atom": "H233", "bonds_angstrom": {"N232": 1.009}}, {"atom": "H234", "bonds_angstrom": {"N232": 1.011}}, {"atom": "H235", "bonds_angstrom": {"Si117": 1.632}}, {"atom": "Si122", "bonds_angstrom": {"O228": 1.61, "O189": 1.617, "N232": 1.698, "Si113": 2.342}, "bond_angles_degrees": [102.9, 107.4, 108.1, 108.3, 113.9, 115.4]}]}, "near_atoms_in_HSE06_angstrom": {"start": {"H235": [-0.06, 0.04, 1.61], "N232": [0.43, 0.94, 1.63], "Si117": [0.21, -1.16, -1.48], "H234": [0.54, 1.23, 2.6], "H233": [-0.15, 1.65, 1.15], "Si113": [1.38, 0.89, -1.4], "O205": [-0.63, -1.53, -0.08], "Si122": [2.06, 0.84, 0.79], "O189": [2.64, -0.52, 1.43], "O193": [-0.75, 2.97, 0.11], "Si118": [0.11, 2.91, -1.34], "O176": [-3.3, 0.36], "Si106": [-1.24, -1.03, -3.28], "O228": [2.69, 2.19, 1.4], "O202": [-0.25, -0.96, 3.59], "O175": [-2.44, 0.08, 2.87], "O166": [-1.06, -2.95, 2.0], "Si142": [-3.28, 1.88], "Si157": [3.5, -1.8, 0.9], "O207": [-2.63, 2.57, 1.83], "Si108": [-2.61, 0.9, -3.07], "Si130": [-1.38, 0.1, 4.11], "Si155": [-1.9, 3.74, 0.98], "Si159": [-0.67, -2.54, 3.49], "O163": [-0.97, 1.68, 4.24], "Si154": [3.37, 3.63, 1.05], "O177": [-1.26, 4.76, 2.04]}, "top, those over 0.1 Å from the start": {"H235": [0.0, 0.0, 0.0], "N232": [0.35, 0.67, 1.36], "Si117": [0.02, -1.13, -1.28], "H234": [0.17, -0.05, 2.05], "H233": [-0.24, 1.49, 1.46], "O205": [-1.13, -1.94, -0.37], "O228": [2.6, 2.22, 1.44]}, "end, those over 0.1 Å from the start": {"H235": [-0.45, 0.39, -0.99], "N232": [0.31, 0.81, 1.68], "Si117": [0.06, -1.11, -1.38], "H234": [-0.24, 0.0, 1.44], "H233": [-0.21, 1.64, 1.46], "Si113": [1.42, 0.91, -1.31], "O205": [-0.69, -1.73, -0.04], "Si122": [1.87, 0.81, 0.99], "O193": [-0.78, 3.09, 0.07], "O228": [2.58, 2.19, 1.42], "O202": [-0.2, 3.59], "O175": [-2.34, 0.08, 2.83], "O166": [-1.15, -3.11, 2.07], "Si130": [-1.2, 0.12, 4.02]}}, "other_routes_in_r²SCAN": ["Its top lies 0.05 eV over the given one's, and in it Si122–N232 doesn't change as named."], "run_times": ["r²SCAN relaxation in our DFT code (231 atoms): 48 s on 16 vCPUs (AMD EPYC).", "r²SCAN single point with a search for lower states in our DFT code, 2 runs (230 to 231 atoms): 91 to 334 s each on 16 vCPUs (AMD EPYC, Intel Xeon).", "sketches of the reaction's routes from a model of springs: 5 s on 2 vCPUs (Intel Xeon).", "searches for saddles and their ends with a learned potential, and not DFT (234 atoms): 172 s on one shared H100.", "r²SCAN single point in our DFT code, 8 runs (234 atoms): 66 to 212 s each on 16 vCPUs (AMD EPYC, Intel Xeon).", "r²SCAN relaxation of a reaction's end in our DFT code, 17 runs (230 to 234 atoms): 165 to 758 s each on 16 vCPUs (AMD EPYC, AMD EPYC 9755, Intel Xeon, Intel Xeon 6975P-C, Intel Xeon Platinum 8259CL, Intel Xeon Platinum 8488C).", "search of the reaction's routes with the learned potential PET-MAD (234 atoms): 703 s on 16 vCPUs (Intel Xeon).", "r²SCAN elastic band in our DFT code, 3 runs (234 atoms): 3,994 to 6,226 s each on 16 vCPUs (Intel Xeon).", "r²SCAN single point with a search for lower states in our DFT code, 3 runs (234 atoms): 12 to 13 s each on one H100.", "HSE06 relaxation in our DFT code (231 atoms): 241 s on 16 vCPUs (AMD EPYC).", "HSE06 single point with a search for lower states in our DFT code, 4 runs (231 to 234 atoms): 33 to 36 s each on one H100.", "HSE06 relaxation of a reaction's end in our DFT code, 2 runs (234 atoms): 18 to 24 s each on one H100.", "HSE06 elastic band in our DFT code (234 atoms): 192 s on one H100.", "HSE06 relaxation of a reaction's end in our DFT code (230 atoms): 15 s on one H200.", "HSE06 single point with a search for lower states in our DFT code (230 atoms): 33 s on one H200.", "HISS single point with a search for lower states in our DFT code, 4 runs (231 to 234 atoms): 44 to 59 s each on one H100.", "HISS single point with a search for lower states in our DFT code (230 atoms): 56 s on one H200.", "RPBE single point with a search for lower states in our DFT code, 3 runs (234 atoms): 11 s each on one H100.", "RPBE single point with a search for lower states in our DFT code, 2 runs (230 to 231 atoms): 56 to 108 s each on 16 vCPUs (AMD EPYC).", "r²SCAN+rVV10 single point with a search for lower states in our DFT code, 3 runs (234 atoms): 12 to 13 s each on one H100.", "r²SCAN+rVV10 single point with a search for lower states in our DFT code, 2 runs (230 to 231 atoms): 77 to 331 s each on 16 vCPUs (AMD EPYC, Intel Xeon).", "LC-ωPBE single point with a search for lower states in our DFT code, 4 runs (231 to 234 atoms): 69 to 96 s each on one H100.", "LC-ωPBE single point with a search for lower states in our DFT code (230 atoms): 95 s on one H200.", "r²SCAN displacements of hydrogen in our DFT code, 3 runs (234 atoms): 277 to 392 s each on 16 vCPUs (AMD EPYC, Intel Xeon)."]}